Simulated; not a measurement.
{"formula": "Zr2Ni2InSb", "space_group": "I-42d", "property": "refractive index and optical absorption", "method": {"name": "r²SCAN by independent particles, moved to HSE06's gap, without excitons, local fields, phonons or spin–orbit coupling", "program": "dft", "known_error": "In our tests on 54 crystals with direct gaps over 1.2 eV, it missed the refractive index measured below the gap by 3% on average, while Abbe numbers were about a quarter too high, and absorption near the edge was often only half the measured."}, "notes": ["If p, d or f levels of Sb form a band edge, spin–orbit coupling mixes them, which can brighten a weak or forbidden transition, though not one that parity forbids.", "The onsets share the error of HSE06's gap. In our tests on eight compounds of Cr, Fe, Co or Ni without moments, HSE06's gap was always wider than the measured one, by 0.5 to 2.3 eV, about as much as it lay above plain r²SCAN's.", "The remaining notes are on the crystal's structure and ground state.", "In an intermetallic compound, boride, carbide or silicide of a transition metal, the gap in r²SCAN can be too wide as well as too narrow."], "structure": {"cell": {"a": 6.107, "c": 12.239}, "sites": [["Zr", "8c", 0, 0, 0.2459], ["Ni", "8d", 0.2598, 0.25, 0.125], ["In", "4a", 0, 0, 0], ["Sb", "4b", 0, 0, 0.5]], "relaxed_in": "r²SCAN", "starting_structure": "a calculated one from the Open Quantum Materials Database"}, "values": {"refractive_index_at_long_wavelengths": 4.65, "electronic_permittivity": 21.6, "refractive_index_at_589_nm": 4.46, "refractive_index_at_589_nm_by_polarisation": {"across c": 4.42, "along c": 4.53}, "birefringence_at_long_wavelengths": 0.021, "birefringence_at_589_nm": 0.103, "abbe_number": null, "onset_of_direct_absorption_at_1_per_μm_eV": 0.65, "onset_above_band_gap_eV": 0.08, "onset_of_direct_absorption_at_10_per_μm_eV": 1.24, "direct_absorption_at_589_nm_per_μm": 48, "efficiency_of_an_ideal_solar_cell_0.5_μm_thick_by_direct_absorption_percent": 17.1}, "ground_state": {"method": "r²SCAN", "program": "dft", "energy_above_hull_meV_per_atom": 0, "magnetic_order": "none"}, "notes_on_the_results": {"notes": ["Every transition is moved down by 0.03 eV, which makes the least direct gap 0.57 eV, as in HSE06. That is also its band gap.", "The transition across r²SCAN's least direct gap, at Γ, is forbidden or nearly so: its Kane energy 2|p|²/m is under 0.01 eV. The first transition at that point whose mean Kane energy is 1 eV or more lies 1.48 eV higher.", "The polarisations' onsets lie close together: their spread, from where one reaches 1 per μm to where all do, is 0.06 eV.", "Up to 8 eV, the mean ε₂, smoothed, has a peak of 25 at 3.2 eV.", "Light of 589 nm lies above the direct gap, so the index there is the real part of a complex one, which we haven't tested and which can change fast with the wavelength. The mean index doesn't rise from 656 nm to 486, where it is 4.75 and 4.36, so it has no Abbe number.", "Sunlight (AM1.5G) offers 63.6 mA/cm² above the band gap of 0.57 eV, of which a film 500 nm thick on a mirror, with no reflection at its front, absorbs 60.7. With only the radiative loss of a perfect absorber with that gap, a film's efficiency would be 17.1%."]}, "run_times": {"this_property": ["HSE06 single point with band energies (12 atoms, 75 k-points, bands at 5 k-points): 67 s on 16 vCPUs (AMD EPYC).", "r²SCAN single point with independent-particle optics, 2 runs (12 atoms, 147 k-points): 40 s (1 k-point for the optics, 58 empty bands) and 13 min (85 empty bands) on 4 vCPUs (AMD EPYC).", "Together these used 72 vCPU-minutes."]}}